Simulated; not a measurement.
{"formula": "NiPtSi2", "space_group": "P2_1/m", "property": "dilute substitutional solute", "of": {"solute": "Bi"}, "method": {"name": "r²SCAN supercell, relaxed in a fixed cell and corrected for its strain", "program": "dft", "known_error": "In pure non-magnetic metals, plain r²SCAN missed 22 measured heats of solution by 0.13 eV on average and up to 0.5, 32 changes of volume by 0.6 Å³ and up to 3.8, with transition metals' the worst, and 18 bindings with a vacancy by 0.07 eV and up to 0.2, and all three heats at saturation were 0.3 to 0.7 eV too high; no compound was checked."}, "notes": ["One atom of Bi took the place of one of Si or Pt or Ni in a supercell of 64 atoms that repeats every 10.5 Å, and the atoms were relaxed in the fixed cell. Each of four unlike sites was calculated.", "No site between the atoms was calculated. Each relaxation kept its starting symmetry, so a lower form with less would have been missed. Zero-point motion and the entropy of vibrations are left out.", "An element's sites are numbered in the order in which the structure lists them.", "The values leave out spin–orbit coupling."], "caution": "Some of these results are doubtful; see the notes after them.", "values": {"replaces": "Si", "site": ["Si", "2e", 0.7023, 0.25, 0.5812], "heat_of_solution_from_its_element_eV": 2.03, "chemical_potential_of_the_replaced_atom_for_that_heat_from_its_element_eV": -0.37, "heat_of_solution_at_saturation_eV": 2.03, "change_of_volume_Å3_per_solute_atom": 13.8}, "structure": {"cell": {"a": 5.298, "b": 3.489, "c": 5.858, "beta": 90.32}, "sites": [["Ni", "2e", 0.0045, 0.25, 0.3078], ["Pt", "2e", 0.5011, 0.25, 0.1994], ["Si", "2e", 0.1608, 0.25, 0.918], ["Si", "2e", 0.7023, 0.25, 0.5812]], "relaxed_in": "r²SCAN", "starting_structure": "an ordered model of a disordered alloy, made by putting other elements into a structure from the Materials Project or the Crystallography Open Database and relaxing it with the learned potential PET-OMat"}, "ground_state": {"method": "r²SCAN", "program": "dft", "energy_above_hull_meV_per_atom": 0, "magnetic_order": "none"}, "notes_on_the_results": {"notes": ["Its heat of solution on Si2 is 2.03 eV, counted from rhombohedral Bi (space group R-3m). That is for the growth of the host that favours the solute most, with a chemical potential, counted from the element at 0 K, of −0.37 eV for Si, in equilibrium with solid PtSi from the Materials Project and solid Ni₂Si from the Materials Project. It would be 2.19 eV on Si1, 4.21 eV on Pt and 4.97 eV on Ni, in the growth that favours each. So those differences aren't site preferences. In a growth in which the host is poorest in Si, the Bi prefers the site of Si2 to that of Pt by 2.47 eV. In a growth in which the host is poorest in Pt, the Bi prefers the site of Si2 to that of Pt by 1.87 eV. In a growth in which the host is poorest in Ni, the Bi prefers the site of Si2 to that of Pt by 1.87 eV. None of the compounds of Bi that were calculated would form first in that growth, so the heat at saturation is the same. The higher that is, the less dissolves.", "Relaxing moves the nearest atoms: 3 Ni by 0.33 Å outwards on average; 3 Pt by 0.13 Å outwards on average. By the cell's stress and the host's bulk modulus, each atom of Bi would swell the crystal by 13.8 Å³, or 102% of a mean atom's volume. For the fixed cell's strain, 0.09 eV has been taken off its energy there. For so large a misfit, larger cells changed the heats by up to 0.2 eV in our tests. No moment was put on the solute."]}, "run_times": {"this_property": ["Choice of a supercell: 3 s on 16 vCPUs (AMD EPYC).", "r²SCAN single point (8 atoms, 1,440 k-points): 24 s on 4 vCPUs (Intel Xeon 6975P-C).", "r²SCAN single point, 10 runs: from 10 s (8 atoms, 1,440 k-points) to 4.8 min (64 atoms, 180 k-points) on 16 vCPUs (AMD EPYC), summing to 23 min.", "r²SCAN relaxation in a fixed cell, 8 runs (64 atoms, 3×3×3 k-mesh): from 68 s (5 steps) to 2.3 min (11 steps) on 16 vCPUs (AMD EPYC), summing to 12 min.", "Together these used 9.6 vCPU-hours.", "Its runs, timed or not, include those on the perfect crystal, but not any shared ones behind its elements' energies and its competing phases."]}}